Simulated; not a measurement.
{"formula": "Cd2SiAs4", "space_group": "Pnma", "property": "point defect", "of": {"defect": "interstitial H"}, "method": {"name": "DD-RSH-CAM supercell at one k-point, with the atoms held where r²SCAN left them after a search in PBEsol, and corrected for its size", "program": "VASP 6.6.1, with our DFT code for the band gap and the permittivities, our DFT code for the step to the valence-band top, and pydefect 0.10.1 for the correction", "known_error": "Hydrogen's levels were 0.13 eV from measured ones on average in eight semiconductors. Any check of this hybrid's levels against measurement, here or in the notes, used r²SCAN's step from the supercell's highest filled level to the valence-band top. None was repeated with the hybrid's own step, which is used here. That step is calculated in our DFT code, and is taken to be the same in VASP."}, "notes": ["Charges from +1 to −1 were calculated, in a supercell of 56 atoms whose images lie 10.4 Å apart. There, at one mean-value k-point, away from Γ, VASP relaxed twelve defect structures with PBEsol, and then, with r²SCAN, the best at each charge that the defect held. A relaxation stops, often at its first step in the second functional, once it is predicted to gain under 4 meV more in the first or 8 meV in the second, and that gain is counted. One that runs out of steps may have up to 50 meV left. The size correction (after Kumagai and Oba) uses a static permittivity of 15.3 to 17.7 by axis.", "Only its likeliest places were calculated, so a lower one may have been missed. Only the nearest neighbours are listed, so longer bonds may be left out."], "values": {"host_band_gap_eV": 0.77, "stable_charges": [1, -1], "transition_levels": [{"charges": "+1/-1", "above_valence_band_eV": 0.3, "below_conduction_band_eV": 0.47}]}, "structure": {"cell": {"a": 7.279, "b": 7.362, "c": 12.652}, "sites": [["Cd", "8d", 0.0986, 0.0158, 0.13], ["Si", "4c", 0.4187, 0.25, 0.9195], ["As", "4c", 0.1049, 0.25, 0.9625], ["As", "4c", 0.1099, 0.25, 0.4264], ["As", "8d", 0.0389, -0.005, 0.673]], "relaxed_in": "r²SCAN", "starting_structure": "a guess, made by putting other elements into another crystal's structure, and relaxing or resizing it with learned potentials"}, "ground_state": {"method": "r²SCAN", "program": "our DFT code", "energy_above_hull_meV_per_atom": 6, "magnetic_order": "none"}, "notes_on_the_results": {"notes": ["VASP then ran DD-RSH-CAM on three of the defect's structures and on the perfect cell, with the atoms held. Those are the states that were stable in r²SCAN or might become so, and the hybrid hasn't tested any other charge. The valence-band top is the perfect cell's highest level, moved by DD-RSH-CAM's own step from its k-point to the true top, and the gap of 0.8 eV is DD-RSH-CAM's by our DFT code. The step from the perfect cell's highest filled level to the valence-band top is 0.48 eV, by two DD-RSH-CAM runs in our DFT code on r²SCAN's structures: the perfect supercell at its one k-point, and the crystal's own cell on a k-mesh. Having only one k-point shifts that level, usually downwards through the exact exchange, and counting the step from it cancels that error. DD-RSH-CAM's share of exact exchange falls from 100% at short range to 8% at long range, which is the inverse of the crystal's electronic permittivity, and is half way between at 0.4 Å.", "As the Fermi level rises through the gap, the defect's charge goes from +1 to −1. (+1/−1) lies 0.30 eV above the valence-band top and 0.47 eV below the conduction-band bottom. It takes more than one electron at once (negative U), and there the charge 0 lies 0.28 eV higher by a hydrogen-like estimate.", "Counting from the valence-band top, the study from r²SCAN's energies, in HSE06's gap of 0.8 eV, has (+1/−1) at 0.16 eV. That puts (+1/−1) 0.61 eV below HSE06's conduction-band bottom.", "At a charge of +1, it has 1 As at 1.54 Å. At a charge of −1, it has 1 Si at 1.54 Å.", "The remaining notes are on the crystal's structure and ground state.", "At its size, the gap in r²SCAN is typically 20 to 40% too narrow, by our tests, and can be under half the real one."]}, "run_times": {"this_property": ["Our DFT code, r²SCAN DFPT permittivity and Born charges with their ground state (28 atoms, 36 k-points, 144-point k-mesh for the density and further k-points of its own for the field's response): 8.9 min on 16 vCPUs (AMD EPYC).", "Our DFT code, RPA@r²SCAN dielectric matrix at one q-point with its ground state (28 atoms, 2 k-points, 2,828 empty bands, 100 eV screening cutoff): 5.4 min on 16 vCPUs (Intel Xeon).", "Our DFT code, DD-RSH-CAM single point (28 atoms, 24 k-points): 6.6 min on 32 vCPUs (Intel Xeon).", "Our DFT code, DD-RSH-CAM's screened stand-in single point with band energies (28 atoms, 24 k-points, bands at 4 k-points): 7.2 min on 32 vCPUs (Intel Xeon).", "Our DFT code, r²SCAN single point (28 atoms, 18 k-points): 19 s on 4 vCPUs (Intel Xeon).", "Our DFT code, HSE06 single point with band energies (28 atoms, 24 k-points, bands at 4 k-points): 5.4 min on 32 vCPUs (Intel Xeon).", "Our DFT code, r²SCAN single point with band energies (28 atoms, 32 k-points, bands at 4 k-points): 17 s on 16 vCPUs (Intel Xeon).", "Our DFT code, r²SCAN DFPT Γ-point phonons, permittivity and Born charges with their ground state (28 atoms, 36 k-points, 144-point k-mesh for the density and further k-points of its own for the field's response): 10 min on 16 vCPUs (Intel Xeon).", "pydefect, finite-size charge corrections, 14 runs: 2 to 3 s each on 4 vCPUs (AMD EPYC), summing to 37 s.", "Our DFT code, DD-RSH-CAM single point of the perfect supercell for the step to the valence-band top (56 atoms, 1 k-point): 78 s on 16 vCPUs (Intel Xeon).", "Our DFT code, DD-RSH-CAM single point with band edges for the step to the valence-band top (28 atoms, 32 k-points): 2.9 min on 16 vCPUs (Intel Xeon).", "Its runs, timed or not, include those on the perfect crystal, and the semilocal search for the defect's structures."]}}